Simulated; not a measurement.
{"formula": "AgAu2GaTe4", "space_group": "I-42m", "property": "optical response and colour of a metal", "method": {"name": "r²SCAN+rVV10", "program": "dft", "known_error": "In our tests on 21 metals, its reflectance near 633 nm missed the measured one by 4 percentage points in the median, but by 19 to 28 in copper, TiN and AuAl₂, and in an earlier test by 38 in VN."}, "notes": ["The spectrum is that of independent particles, without local fields or spin–orbit coupling. The free electrons' damping isn't calculated, but taken as 0.1 eV. The transitions between bands are smeared by 0.1 eV, and their lifetimes, which would smooth peaks and dips, are left out.", "A reflectance is a flat surface's at normal incidence, and the colour is that of its mirror reflection in daylight. They and ε are means over polarisations. The film is free-standing and has that mean ε, and the sunlight is AM1.5G. The sphere is far smaller than the wavelength, and a value for a range is a mean over photon energy. The dip is the lowest clear local minimum from 390 to 750 nm, and its place is only rough.", "r²SCAN+rVV10 puts the filled d bands of Au too high, so any transitions from them begin too low, in a true metal by some tenths of an eV.", "The lowest plasmon is taken as the first energy at which ε₁ rises through zero with an ε₂ under 2, or under 5 if that zero is sharp. The strongest peak of energy loss can lie far higher."], "structure": {"cell": {"a": 6.175, "c": 12.471}, "sites": [["Ag", "2a", 0, 0, 0], ["Au", "4d", 0, 0.5, 0.25], ["Ga", "2b", 0, 0, 0.5], ["Te", "8i", 0.2436, 0.2436, 0.3758]], "relaxed_in": "r²SCAN+rVV10", "starting_structure": "a calculated one from the Alexandria database"}, "values": {"unscreened_plasma_energy_of_free_electrons_eV": 3.53, "least_unscreened_plasma_energy_over_polarisations_eV": 3.3, "polarisation_of_plasmon_and_onset": "none, as they are those of the mean ε", "lowest_plasmon_eV": 1.8, "interband_onset_eV": null, "width_of_clear_window_above_plasmon_eV": 0.0, "reflectance_percent": {"450 nm": 23, "550 nm": 18, "633 nm": 13, "650 nm": 13}, "permittivity_at_633_nm": {"ε1": 2.4, "ε2": 2.3}, "dip_in_reflectance": {"wavelength_nm": 640, "reflectance_percent": 12}, "interband_ε2": {"0.5 eV": 24, "0.75 eV": 20, "1 eV": 17, "1.25 eV": 6.8, "1.5 eV": 3.8, "2 eV": 2.3, "3 eV": 4.3, "5 eV": 8.7}, "colour_CIELAB": {"L*": 50, "a*": -7, "b*": -9, "C*": 11}, "sunlight_absorbed_by_an_opaque_piece_percent": 57, "daylight_through_a_10_nm_film_percent": 70, "width_of_hyperbolic_range_eV": 0.0, "absorption_of_a_small_sphere_in_water_um2_per_um3": {"400 to 700 nm": 13, "700 to 1350 nm": 22}, "mean_interband_ε2_from_800_to_2500_nm": 14}, "ground_state": {"method": "r²SCAN+rVV10", "program": "dft", "energy_above_hull_meV_per_atom": 101, "magnetic_order": "none"}, "notes_on_the_results": {"notes": ["The free electrons' plasma energy is 3.53 eV (3.6 across c and 3.3 along c). With the transitions between bands, the lowest plasmon lies at 1.80 eV, where the mean ε₁ rises through zero and ε₂, with the free electrons' part, is 2.2. With such a loss a zero counts only if its width is under a fifth of its energy, and this one's width is 0.29 eV, which depends on the assumed damping. By axis, the lowest plasmons are: 1.86 eV across c and none under 8 eV (a zero at 1.67 eV is too damped) along c.", "Up to 8 eV, the mean ε₂ of the transitions between bands has a local peak of 10 at 4.6 eV. It is already over 1 at 0.3 eV, the lowest energy that is looked at, so no onset is given. It is over 1 at the plasmon, so no clear window, in which it would stay under 1, opens there.", "At 633 nm, depending on the polarisation, it reflects 10% across c and 18% along c, a contrast of 8 points.", "Between 0.5 and 5 eV, a small sphere of it in water absorbs with its most prominent peak at 1.66 eV, where its cross-section for each volume is 45 μm² per μm³ and ε is −2.9 + 3.1i for the polarisation that absorbs most. The sphere's plasmon needs ε₁ near −3.5 and a small ε₂.", "From 5.29 eV to 5.78 eV, ε₁ is negative for one polarisation and positive for another, and that is the widest of several such stretches. But to count as hyperbolic it has to be larger in size than ε₂ in both, and no such range is 0.05 eV wide. Within that stretch it comes nearest at 5.60 eV, where ε is −0.70 + 7.8i across c and 0.62 + 7.1i along c."]}, "run_times": {"this_property": ["r²SCAN+rVV10 single point with independent-particle optics (8 atoms, 245 k-points, 133 bands, k·p interpolation between the k-points): 68 s on 4 vCPUs (AMD EPYC)."]}}